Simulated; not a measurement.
{"material": "amorphous Al₀.₉Sm₀.₁O₁.₅ on GaN", "family": "amorphous insulators on GaN and silicon carbide", "design": {"channel": "GaN", "host": "Al", "guest": "Sm", "share": 0.1, "nitrogen": 0}, "what": "one cell of amorphous Al₀.₉Sm₀.₁O₁.₅", "formula": "Al43Sm5O72", "method": "Quenched from the melt with the learned potential PET-MAD, which also gave the vibrations, and relaxed with its cell in r²SCAN (our DFT code). The gap with vibrations is from one snapshot, so its difference from the gap at rest is noisy. A gap is at Γ. It passes over one filled level for every 20 anions, and up to as many empty ones that are spread over fewer than ten atoms. Our DFT code is version 0.2.0, and VASP is version 6.6.1, in our patched build r10. PET-MAD gives forces in two ways, as the gradient of its energy and by a quicker direct prediction, which needn't agree with it. This cell was quenched with the gradient, and the glasses in the method's own check against measurements with the direct forces. The optical permittivity is from r²SCAN in VASP.", "check_against_measurements": {"summary": "Barriers for holes were compared with 18 photoemission values from three groups, mostly of simple oxides on GaN. A change of insulator within one group's values was 0.63 eV off, against 1.03 eV for predicting no change, but among the metal oxides alone it was hardly better than predicting no change. Barriers for electrons failed the same check (1.6 eV off, no better than no change), and oxynitrides, the interface's own dipole and the other properties are unchecked.", "properties": {"barrier for holes": {"bar": "missed, with an error in a change of 0.63 eV, where 0.5 was allowed and predicting no change gives 1.03", "least_change_taken_as_resolved": "0.65 eV"}}, "failed": {"barrier for electrons": "an error in a change of 1.63 eV, against a bar of 0.50 and 1.60 for predicting no change"}}, "known_limit": "Against 12 measured cases on GaN and SiC, ten of this method's conduction edges were within about 0.8 eV, as often high as low. MgO's was about 3 eV too low, and that of an oxide of Al and Ti 1.5 eV too high. So a change in the barrier for electrons between insulators was no better than predicting none. Where our DFT code holds a lanthanide's 4f shell in the core, it uses pslibrary's PAW files with an added f projector. That projector was set by agreement with VASP, so a repeat in VASP isn't wholly independent.", "caveats": ["The learned potential treated Sm as Y. DFT has Sm with its 4f shell in the core, so the edges leave out any 4f levels.", "By our own rule, a cell is partly crystallised if its cations' strongest Bragg peak is over half a perfect crystal's. Glassy ones have 0.15 to 0.4 of it, and some lie between.", "The hybrid's gaps of these glasses can miss those of real films by about 2 eV either way. Silica's is 9.9 eV against a measured 8.9 (Afanas'ev and Stesmans, 2000), and MgO's barriers on GaN are 2.3 eV for holes and 0.1 for electrons, against a measured 1.2 and 2.8 (Supardan and colleagues, 2019)."], "quench_ps": 14.1, "partly_crystallised": false, "density_g_cm3": 3.675, "optical_permittivity_zz": 2.902, "gap_ev": {"r2scan": 4.258, "hse06": 5.33, "dielectric_dependent_pbe0": 7.014, "dielectric_dependent_pbe0_with_vibrations": 6.71}, "cations": {"Al": {"anions_around": 4.512, "median_bond_angstrom": 1.807}, "Sm": {"anions_around": 7.0, "median_bond_angstrom": 2.373}}, "largest_force_left_ev_angstrom": 0.036, "structure_from_learned_potential": {"lattice_angstrom": [[11.089, 0.0, 0.0], [0.0, 11.089, 0.0], [0.0, 0.0, 11.089]], "sites_fractional": [["O", 0.8577, 0.5688, 0.9193], ["O", 0.0634, 0.134, 0.473], ["O", 0.6043, 0.5602, 0.8811], ["O", 0.0668, 0.7293, 0.6443], ["Al", 0.8786, 0.5447, 0.085], ["O", 0.8609, 0.4533, 0.2934], ["Al", 0.5477, 0.5234, 0.45], ["O", 0.8221, 0.3563, 0.7638], ["Al", 0.12, 0.0722, 0.3405], ["O", 0.9202, 0.6134, 0.4763], ["O", 0.1958, 0.1287, 0.8505], ["O", 0.739, 0.5695, 0.7086], ["Al", 0.1329, 0.662, 0.0251], ["O", 0.4012, 0.8556, 0.6291], ["Al", 0.9261, 0.0293, 0.1242], ["O", 0.2963, 0.4493, 0.2846], ["Al", 0.5383, 0.8935, 0.7074], ["Al", 0.3916, 0.4061, 0.7019], ["Al", 0.0794, 0.4128, 0.5797], ["Al", 0.9889, 0.787, 0.7745], ["Al", 0.3705, 0.3437, 0.9679], ["O", 0.847, 0.1638, 0.1222], ["Al", 0.3119, 0.9045, 0.488], ["Al", 0.2974, 0.4528, 0.4546], ["O", 0.069, 0.9201, 0.803], ["Al", 0.5128, 0.2726, 0.563], ["Al", 0.6832, 0.1782, 0.3186], ["O", 0.3622, 0.6887, 0.2503], ["Al", 0.2204, 0.1934, 0.5649], ["O", 0.9411, 0.3581, 0.5232], ["O", 0.6988, 0.0266, 0.3893], ["Al", 0.1978, 0.32, 0.2854], ["O", 0.6975, 0.3119, 0.2196], ["O", 0.8355, 0.7761, 0.7639], ["O", 0.2532, 0.7484, 0.4974], ["O", 0.2065, 0.3167, 0.4527], ["Al", 0.8798, 0.3012, 0.2125], ["Al", 0.3693, 0.6892, 0.5964], ["O", 0.8064, 0.8022, 0.4122], ["O", 0.0496, 0.5454, 0.0839], ["O", 0.1447, 0.5268, 0.4852], ["O", 0.8494, 0.2093, 0.3498], ["Al", 0.7308, 0.6724, 0.8461], ["Al", 0.7422, 0.9085, 0.0224], ["O", 0.882, 0.9635, 0.9719], ["O", 0.6565, 0.9238, 0.6084], ["O", 0.8972, 0.3849, 0.0731], ["O", 0.6261, 0.7831, 0.258], ["O", 0.2332, 0.1649, 0.2737], ["O", 0.2607, 0.0353, 0.5785], ["O", 0.4408, 0.9123, 0.3919], ["Al", 0.594, 0.4808, 0.0197], ["Al", 0.0611, 0.3813, 0.0613], ["O", 0.693, 0.1435, 0.8375], ["O", 0.8124, 0.1442, 0.599], ["O", 0.352, 0.4484, 0.8471], ["O", 0.2149, 0.9409, 0.3524], ["O", 0.0573, 0.3178, 0.2145], ["O", 0.6163, 0.2181, 0.4573], ["Sm", 0.268, 0.941, 0.7672], ["Al", 0.3282, 0.7644, 0.1019], ["Al", 0.674, 0.4372, 0.7864], ["Sm", 0.7282, 0.7285, 0.5901], ["O", 0.7984, 0.9311, 0.1731], ["Al", 0.8134, 0.1964, 0.753], ["O", 0.9564, 0.1508, 0.8076], ["Al", 0.0893, 0.2406, 0.8082], ["O", 0.553, 0.3799, 0.689], ["O", 0.5452, 0.5274, 0.2896], ["O", 0.5852, 0.759, 0.7743], ["O", 0.1243, 0.2807, 0.6622], ["O", 0.358, 0.8332, 0.9473], ["O", 0.4298, 0.882, 0.1533], ["O", 0.4575, 0.225, 0.9091], ["Sm", 0.4309, 0.6523, 0.8852], ["O", 0.454, 0.4216, 0.0799], ["Al", 0.9311, 0.4581, 0.8268], ["Al", 0.4716, 0.7978, 0.2881], ["Al", 0.9178, 0.1998, 0.4893], ["Al", 0.1167, 0.8536, 0.2584], ["O", 0.6084, 0.9897, 0.0094], ["O", 0.3429, 0.0622, 0.0528], ["O", 0.516, 0.6412, 0.081], ["Al", 0.7319, 0.8965, 0.3117], ["Al", 0.6689, 0.0734, 0.5434], ["O", 0.2863, 0.6212, 0.0319], ["Al", 0.0031, 0.0279, 0.8958], ["O", 0.3568, 0.2652, 0.6301], ["Al", 0.2137, 0.1393, 0.0125], ["O", 0.7155, 0.7563, 0.9941], ["O", 0.7016, 0.4906, 0.4463], ["O", 0.3312, 0.5215, 0.6059], ["Al", 0.1476, 0.626, 0.7425], ["Al", 0.8992, 0.6982, 0.3383], ["O", 0.6576, 0.3613, 0.9384], ["Al", 0.6689, 0.6889, 0.1326], ["O", 0.1639, 0.7947, 0.1196], ["O", 0.4664, 0.9939, 0.8194], ["Sm", 0.4009, 0.0568, 0.2486], ["O", 0.0476, 0.3642, 0.8978], ["O", 0.5505, 0.1334, 0.6437], ["Sm", 0.6637, 0.1959, 0.0424], ["O", 0.568, 0.131, 0.2131], ["Al", 0.453, 0.9569, 0.9937], ["O", 0.2272, 0.2997, 0.0385], ["O", 0.0224, 0.9852, 0.2478], ["O", 0.7088, 0.5298, 0.1221], ["Al", 0.4111, 0.5399, 0.1921], ["O", 0.048, 0.502, 0.7138], ["Al", 0.6947, 0.4593, 0.2728], ["Al", 0.537, 0.1419, 0.8014], ["O", 0.2916, 0.6921, 0.7447], ["O", 0.454, 0.3976, 0.4669], ["O", 0.5147, 0.6595, 0.5226], ["Al", 0.8587, 0.4711, 0.4504], ["O", 0.0804, 0.6894, 0.8756], ["O", 0.0522, 0.7445, 0.349], ["O", 0.8514, 0.6762, 0.1887], ["O", 0.0682, 0.0767, 0.0357], ["Al", 0.0986, 0.6804, 0.4914]]}, "structure_after_r2scan": {"lattice_angstrom": [[10.892, -0.041, 0.113], [-0.041, 11.49, -0.203], [0.113, -0.203, 11.066]], "sites_fractional": [["O", 0.8656, 0.5595, 0.9342], ["O", 0.0624, 0.1416, 0.458], ["O", 0.6171, 0.5596, 0.8866], ["O", 0.0859, 0.7227, 0.6467], ["Al", 0.8801, 0.5308, 0.102], ["O", 0.8567, 0.4532, 0.2884], ["Al", 0.5407, 0.5367, 0.4546], ["O", 0.8205, 0.35, 0.7652], ["Al", 0.1224, 0.0717, 0.3297], ["O", 0.8924, 0.6208, 0.4728], ["O", 0.1989, 0.1369, 0.8447], ["O", 0.7477, 0.559, 0.7147], ["Al", 0.1368, 0.6471, 0.0271], ["O", 0.4103, 0.8755, 0.627], ["Al", 0.927, 0.0278, 0.126], ["O", 0.2898, 0.4489, 0.2745], ["Al", 0.5464, 0.8923, 0.7181], ["Al", 0.3757, 0.4101, 0.6815], ["Al", 0.0832, 0.418, 0.591], ["Al", 0.0118, 0.7696, 0.7845], ["Al", 0.3765, 0.346, 0.9583], ["O", 0.8586, 0.1625, 0.1338], ["Al", 0.315, 0.9193, 0.4813], ["Al", 0.2734, 0.467, 0.4355], ["O", 0.0703, 0.9117, 0.8119], ["Al", 0.5112, 0.2553, 0.5698], ["Al", 0.6731, 0.185, 0.3242], ["O", 0.3616, 0.6946, 0.2519], ["Al", 0.2092, 0.1998, 0.5504], ["O", 0.945, 0.3711, 0.5144], ["O", 0.6938, 0.0373, 0.4031], ["Al", 0.1954, 0.3179, 0.2776], ["O", 0.6899, 0.3102, 0.2199], ["O", 0.854, 0.7576, 0.7817], ["O", 0.2687, 0.7665, 0.4913], ["O", 0.1991, 0.3278, 0.4458], ["Al", 0.8784, 0.3014, 0.216], ["Al", 0.3922, 0.7238, 0.5874], ["O", 0.8093, 0.8217, 0.4162], ["O", 0.0529, 0.5339, 0.0877], ["O", 0.1412, 0.546, 0.4779], ["O", 0.8348, 0.224, 0.3597], ["Al", 0.7552, 0.6541, 0.8609], ["Al", 0.7411, 0.9002, 0.0287], ["O", 0.877, 0.9664, 0.976], ["O", 0.6777, 0.9234, 0.6326], ["O", 0.893, 0.3751, 0.0718], ["O", 0.6289, 0.7878, 0.2592], ["O", 0.2321, 0.1682, 0.2676], ["O", 0.2572, 0.0458, 0.5679], ["O", 0.4495, 0.9188, 0.3907], ["Al", 0.5947, 0.481, 0.0205], ["Al", 0.0606, 0.3749, 0.0562], ["O", 0.6963, 0.139, 0.832], ["O", 0.8194, 0.1504, 0.5978], ["O", 0.3744, 0.4454, 0.8405], ["O", 0.2173, 0.9457, 0.3469], ["O", 0.0539, 0.3168, 0.21], ["O", 0.5504, 0.234, 0.421], ["Sm", 0.2663, 0.9628, 0.7616], ["Al", 0.3277, 0.7636, 0.1014], ["Al", 0.6696, 0.4321, 0.7824], ["Sm", 0.7417, 0.7236, 0.6022], ["O", 0.7977, 0.9336, 0.1785], ["Al", 0.8188, 0.1977, 0.7541], ["O", 0.9557, 0.145, 0.8139], ["Al", 0.0872, 0.2386, 0.8038], ["O", 0.5511, 0.3741, 0.676], ["O", 0.5307, 0.5198, 0.2961], ["O", 0.579, 0.7549, 0.7651], ["O", 0.098, 0.2668, 0.6519], ["O", 0.3601, 0.8266, 0.9478], ["O", 0.4257, 0.8829, 0.1543], ["O", 0.4516, 0.2205, 0.9024], ["Sm", 0.4367, 0.6468, 0.8769], ["O", 0.4513, 0.4245, 0.0772], ["Al", 0.9276, 0.4551, 0.8265], ["Al", 0.4711, 0.8039, 0.2843], ["Al", 0.9217, 0.217, 0.4885], ["Al", 0.1162, 0.8526, 0.2584], ["O", 0.6099, 0.977, 0.0028], ["O", 0.3444, 0.0598, 0.0497], ["O", 0.523, 0.6364, 0.089], ["Al", 0.7285, 0.9065, 0.3187], ["Al", 0.6901, 0.0546, 0.5614], ["O", 0.2938, 0.6158, 0.0426], ["Al", 0.9993, 0.0242, 0.8963], ["O", 0.3529, 0.263, 0.6127], ["Al", 0.2194, 0.1421, 0.0089], ["O", 0.7243, 0.7498, 0.0014], ["O", 0.6892, 0.4773, 0.4466], ["O", 0.2241, 0.4606, 0.6653], ["Al", 0.1623, 0.5976, 0.7257], ["Al", 0.895, 0.7099, 0.3461], ["O", 0.6488, 0.361, 0.9324], ["Al", 0.6781, 0.6841, 0.1401], ["O", 0.1587, 0.7832, 0.1204], ["O", 0.4709, 0.9953, 0.8214], ["Sm", 0.4122, 0.0656, 0.2541], ["O", 0.0485, 0.364, 0.8906], ["O", 0.5627, 0.1293, 0.6385], ["Sm", 0.6789, 0.195, 0.0381], ["O", 0.5927, 0.1127, 0.2042], ["Al", 0.4517, 0.9503, 0.9955], ["O", 0.2281, 0.2991, 0.033], ["O", 0.0253, 0.9805, 0.2421], ["O", 0.7078, 0.5245, 0.1291], ["Al", 0.406, 0.5472, 0.1844], ["O", 0.0159, 0.5125, 0.7089], ["Al", 0.683, 0.453, 0.2751], ["Al", 0.5392, 0.1377, 0.8013], ["O", 0.3177, 0.6618, 0.7101], ["O", 0.4076, 0.4776, 0.5202], ["O", 0.5322, 0.679, 0.5166], ["Al", 0.8535, 0.4754, 0.4474], ["O", 0.1086, 0.6732, 0.8715], ["O", 0.0529, 0.7541, 0.3594], ["O", 0.8506, 0.6714, 0.1975], ["O", 0.073, 0.0745, 0.0315], ["Al", 0.1196, 0.6964, 0.491]]}, "run_times": ["r²SCAN and HSE06 on the channel's crystal in our DFT code (4 atoms): 11 s on 16 vCPUs (Intel Xeon).", "melt and quench of the insulator on the channel with PET-MAD, 10 runs (302 atoms): 1,101 to 1,780 s each on 16 vCPUs (AMD EPYC, Intel Xeon).", "r²SCAN relaxation of the stack in our DFT code, 10 runs (392 atoms): 353 to 1,156 s each on 16 vCPUs (AMD EPYC, Intel Xeon).", "melt, quench and vibrations of the glass with PET-MAD, on its energy's gradient, 6 runs (120 atoms): 3,645 to 3,786 s each on 4 vCPUs (AMD EPYC).", "r²SCAN relaxation of the glass in our DFT code, 6 runs (120 atoms): 88 to 318 s each on 16 vCPUs (AMD EPYC).", "levels of the glass in our DFT code, once with HSE06 and twice with dielectric-dependent PBE0, 6 runs (120 atoms): 152 to 267 s each on 16 vCPUs (AMD EPYC, Intel Xeon)."]}